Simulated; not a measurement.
{"formula": "RuOBrCl", "space_group": "Imm2", "property": "a calculation that gave no result", "of": {"calculation": "a fit to the energies of spin orders", "settings": {"transition": "Néel"}}, "method": {"name": "a fit to the energies of spin orders, for the crystal as relaxed in r²SCAN+rVV10", "program": "The DFT code for the ground state"}, "notes": ["The remaining notes are on the crystal's structure and ground state.", "Without a U, the gap in r²SCAN+rVV10 of a compound with moments on an open d shell can be several times too narrow.", "r²SCAN+rVV10 can choose the wrong magnetic order, or give one to a crystal that really has none."], "caution": "The crystal's structure or ground state is in some doubt; see the notes after the results.", "structure": {"cell": {"a": 3.623, "b": 3.67, "c": 11.656}, "sites": [["Ru", "2a", 0, 0, 0], ["O", "2b", 0, 0.5, 0.001], ["Br", "2b", 0, 0.5, 0.3514], ["Cl", "2b", 0, 0.5, 0.6375]], "relaxed_in": "r²SCAN+rVV10", "starting_structure": "a calculated one from the Open Quantum Materials Database"}, "ground_state": {"method": "r²SCAN+rVV10", "program": "dft", "energy_above_hull_meV_per_atom": 3, "magnetic_order": "antiferromagnetic"}, "notes_on_the_results": {"notes": ["The calculation in r²SCAN+rVV10 gave no ordering temperature. The couplings were to be fitted to the energies of collinear orders. 18 runs were made, in cells of up to 16 atoms, of which 15 are left out, for moments that changed their sizes or directions. The k-meshes have 60 to 128 points. That leaves too few to fix the couplings, so there are no values. Spins that turn over or change size with their order don't follow a Heisenberg model.", "The remaining notes are on the crystal's structure and ground state.", "The ground state leaves out spin–orbit coupling, which is strong on Ru, and can change or remove the moments, and with them the order and any gap."]}, "run_times": {"this_calculation": ["r²SCAN+rVV10 single point, 14 runs (8 atoms, spin-polarised): from 23 s (120 k-points) to 50 s (135 k-points) on 4 vCPUs (Intel Xeon), summing to 8.8 min.", "r²SCAN+rVV10 single point, 19 runs (16 atoms, spin-polarised): from 7 s (60 k-points) to 22 s (81 k-points) on 16 vCPUs, summing to 4.8 min.", "Together these used 1.9 vCPU-hours."]}}